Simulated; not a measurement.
{"formula": "C34H28O16", "space_group": "P-1", "property": "spin–orbit splittings at the band edges", "method": {"name": "r²SCAN with spin–orbit coupling", "program": "dft", "known_error": "In our tests on 11 semiconductors with no atom heavier than tellurium, r²SCAN's split-off energies were typically 5% under the measured ones (in Carrier and Wei, arXiv:cond-mat/0403409), while its gaps are usually too narrow, and its spin splittings have had only one test against measurement (Sakano et al., arXiv:1205.3005)."}, "notes": ["The bands, and so the gap, were made self-consistent with spin–orbit coupling, with no atom moved.", "The crystal has an inversion, which with time reversal keeps every level twofold, so no band's spins are split.", "Coordinates of k are in the reciprocal axes of the conventional cell."], "caution": "The crystal's structure or ground state is in some doubt; see the notes after the results.", "structure": {"cell": {"a": 5.693, "b": 11.862, "c": 11.99, "alpha": 115.08, "beta": 96.82, "gamma": 96.09}, "sites": [["C", "2i", 0.0136, 0.0182, 0.2919], ["C", "2i", 0.0165, 0.7007, 0.7832], ["C", "2i", 0.0514, 0.1087, 0.2361], ["C", "2i", 0.0552, 0.7857, 0.7282], ["C", "2i", 0.1334, 0.2785, 0.1312], ["C", "2i", 0.1518, 0.5931, 0.7522], ["C", "2i", 0.1767, 0.3667, 0.0736], ["C", "2i", 0.2043, 0.0823, 0.1451], ["C", "2i", 0.2235, 0.7619, 0.6375], ["C", "2i", 0.2527, 0.1715, 0.0943], ["C", "2i", 0.2694, 0.12, 0.678], ["C", "2i", 0.2897, 0.4362, 0.591], ["C", "2i", 0.3045, 0.5792, 0.116], ["C", "2i", 0.2996, 0.7765, 0.4555], ["C", "2i", 0.3091, 0.9747, 0.1056], ["C", "2i", 0.4164, 0.1521, 0.0137], ["C", "2i", 0.471, 0.954, 0.0226], ["H", "2i", 0.1914, 0.2042, 0.725], ["H", "2i", 0.2005, 0.0748, 0.5775], ["H", "2i", 0.2309, 0.5454, 0.0174], ["H", "2i", 0.2673, 0.3644, 0.6249], ["H", "2i", 0.2359, 0.6637, 0.1718], ["H", "2i", 0.2557, 0.3928, 0.4895], ["H", "2i", 0.2243, 0.821, 0.4], ["H", "2i", 0.2713, 0.906, 0.1413], ["H", "2i", 0.3031, 0.6771, 0.397], ["H", "2i", 0.4696, 0.4925, 0.6289], ["H", "2i", 0.4641, 0.1426, 0.6964], ["H", "2i", 0.4584, 0.2193, 0.9771], ["H", "2i", 0.4792, 0.8267, 0.5067], ["H", "2i", 0.5001, 0.5959, 0.1307], ["O", "2i", 0.1159, 0.5187, 0.6296], ["O", "2i", 0.1398, 0.786, 0.5424], ["O", "2i", 0.1753, 0.9929, 0.3481], ["O", "2i", 0.1674, 0.3312, 0.962], ["O", "2i", 0.216, 0.0333, 0.7305], ["O", "2i", 0.2304, 0.4869, 0.1594], ["O", "2i", 0.2811, 0.5777, 0.8305], ["O", "2i", 0.4119, 0.7258, 0.6486]], "relaxed_in": "r²SCAN+rVV10", "starting_structure": "a measured one from the Crystallography Open Database"}, "values": {"r²SCAN_gap_without_the_coupling_eV": 1.16, "r²SCAN_gap_with_the_coupling_eV": 1.16, "valence_top_at": "zone-boundary point k = (0.5, 0, −0.5)", "conduction_bottom_at": "zone-boundary point k = (0.5, 0, 0)", "valence_spin_splitting_meV": 0, "valence_spin_splitting_coefficient_α_eV_Å": 0, "conduction_spin_splitting_meV": 0, "conduction_spin_splitting_coefficient_α_eV_Å": 0}, "ground_state": {"method": "r²SCAN+rVV10", "program": "dft", "energy_above_hull_meV_per_atom": 240, "magnetic_order": "none"}, "notes_on_the_results": {"notes": ["Without the coupling, neither edge is a threefold level that lies clear of the other bands, so no split-off energy is given.", "The remaining notes are on the crystal's structure and ground state.", "Its volume ends 7% smaller than in the measured structure from which it began. The calculation leaves out thermal and zero-point expansion.", "In our tests on crystals of molecules, so narrow a gap in r²SCAN+rVV10 was typically 25 to 40% narrower than HSE06's, which may itself be too narrow."]}, "run_times": {"this_property": ["r²SCAN single point, 2 runs (78 atoms): 13 s (16 k-points) and 19 s (63 k-points) on 16 vCPUs.", "r²SCAN single point with band energies, 2 runs (78 atoms, 16 k-points): 42 s (bands at 22 k-points) and 59 s (bands at 82 k-points) on 16 vCPUs (Intel Xeon).", "r²SCAN+SOC single point with band energies (78 atoms, 16 k-points, with a search for the band edges over many further k-points): 43 s on 16 vCPUs (AMD EPYC).", "Together these used 47 vCPU-minutes."]}}